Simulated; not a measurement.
{"formula": "CsSc(SeO3)2", "space_group": "Pnma", "property": "an insulator's quasiparticle gap, with spin–orbit coupling", "method": {"name": "G₀W₀ with spin–orbit coupling, starting from the crystal as relaxed in r²SCAN", "program": "dft", "run_in": "G₀W₀ with spin–orbit coupling", "as_run": ["G₀W₀ from r²SCAN, by the DFT code, on the structure that r²SCAN relaxed in the DFT code, with the screening's full dependence on frequency and without phonons. Each band edge is then moved as spin–orbit coupling moves it in r²SCAN."], "by_quantity": ["band gap, least direct gap: G₀W₀ from r²SCAN, plus r²SCAN's shift by spin–orbit coupling"], "in_general": "One step of many-body perturbation theory corrects the band edges, usually r²SCAN's. With elements beyond Ni, each then moves as spin–orbit coupling moves it in r²SCAN. Excitons and phonons are left out. On 23 heavy-atom crystals it missed measured gaps by 0.2 eV on average and 0.9 at worst, mostly too wide. Beyond those, CsF's was 0.8 too narrow. Copper's filled d levels make gaps about 1 eV too narrow, probably partly because our basis is incomplete. The DFT code calculates the quasiparticle levels, and r²SCAN's with and without the coupling. Our own scripts extrapolate the first in plane waves and k-points, interpolate them onto the crystal's denser bands, and add the coupling's effect.", "caveats": ["No parameter was fitted to measurement, but r²SCAN is G₀W₀'s usual start here because it came nearest to measured gaps in tests, which may have included this crystal."]}, "notes": ["G₀W₀ from r²SCAN, by the DFT code, on the structure that r²SCAN relaxed in the DFT code, with the screening's full dependence on frequency and without phonons. Each band edge is then moved as spin–orbit coupling moves it in r²SCAN."], "caution": "Some of these results are doubtful; see the notes after them.", "structure": {"cell": {"a": 17.629, "b": 5.629, "c": 7.015}, "sites": [["Cs", "4c", 0.1064, 0.25, 0.1299], ["Sc", "4c", 0.3705, 0.25, 0.1465], ["Se", "4c", 0.0314, 0.25, 0.6091], ["Se", "4c", 0.2505, 0.25, 0.5844], ["O", "4c", 0.315, 0.25, 0.405], ["O", "4c", 0.4348, 0.25, 0.8848], ["O", "8d", 0.0524, 0.0139, 0.7518], ["O", "8d", 0.1953, 0.0164, 0.5209]], "relaxed_in": "r²SCAN", "starting_structure": "a measured one from the Crystallography Open Database"}, "values": {"band_gap_by_G₀W₀_plus_r²SCAN's_shift_by_spin–orbit_coupling_in_eV": 7.19, "least_direct_gap_by_G₀W₀_plus_r²SCAN's_shift_by_spin–orbit_coupling_in_eV": 7.22, "excess_of_the_least_direct_gap_over_the_band_gap_by_G₀W₀_plus_r²SCAN's_shift_by_spin–orbit_coupling_in_eV": 0.03}, "notes_on_the_results": {"notes": ["Band gap in G₀W₀, with spin–orbit coupling: 7.19 eV, indirect, from a point near k = (0, 0.25, 0.27) to the zone-boundary point k = (0, 0.5, 0.5). The least direct gap is 7.22 eV, at the zone-boundary point k = (0, 0.5, 0.5). Other k-points, in another valley or along a flat band, lie so near an edge in energy that whether the gap is direct is too close to tell. Taken at face value, the valence band is 0.03 eV lower at the zone-boundary point k = (0, 0.5, 0.5) than at a point near k = (0, 0.25, 0.27), and the conduction band is 0.04 eV higher at Γ than at the zone-boundary point k = (0, 0.5, 0.5). Here k is in the reciprocal axes of the conventional cell. Without the coupling the band gap is 7.19 eV. The steps and the error that follow are of that gap.", "In r²SCAN, G₀W₀'s two edge states lie 4.76 eV apart. With bare exact exchange in place of r²SCAN's exchange and correlation they would lie 14.8 eV apart, so screening takes back 7.6 eV. The quasiparticles' weights Z are 0.78 at the top and 0.81 at the bottom.", "Convergence: 12 k-points, with the screening and the empty bands cut off at 100 eV, give an unconverged 6.93 eV. Extrapolating the mesh, from 6 and 12 points, changes that by −0.01 eV. Extrapolating the basis, by runs with harder PAW files and cutoffs of up to 260 eV on a coarser mesh, and by a remainder that is fitted to higher cutoffs in small cells, changes it by +0.28 eV. An edge lies between the mesh's points, where the correction is interpolated. The numerical error is about ±0.08 eV, mostly from the basis."], "on_the_method": {"caveats": ["An edge lies between the mesh's points, where the correction is interpolated. The numerical error is about ±0.08 eV, mostly from the basis."], "uncertainty_of_the_calculation": {"band gap": "0.08 eV"}}}, "run_times": {"this_calculation": ["G₀W₀@r²SCAN quasiparticle energies with their ground state, 2 runs (40 atoms): 71 s (2 k-points, 1,877 bands, 105 eV screening cutoff) and 2.1 min (6 k-points, 1,757 bands, 100 eV screening cutoff) on 16 vCPUs.", "G₀W₀@r²SCAN quasiparticle energies with their ground state, 3 runs (40 atoms): from 75 s (12 k-points, 1,757 bands, 100 eV screening cutoff) to 3.4 min (2 k-points, 6,804 bands, 260 eV screening cutoff) on 60 vCPUs (AMD EPYC), summing to 6.9 min.", "G₀W₀@r²SCAN quasiparticle energies with their ground state (40 atoms, 2 k-points, 1,757 bands, 100 eV screening cutoff): 2.4 min on 4 vCPUs (Intel Xeon).", "r²SCAN single point with band energies (40 atoms, 16 k-points, bands at 5 k-points): 9 s on 16 vCPUs (AMD EPYC).", "r²SCAN single point with band energies (40 atoms, 16 k-points, bands at 3 k-points): 33 s on 4 vCPUs (Intel Xeon).", "r²SCAN+SOC single point with band energies (40 atoms, 16 k-points, with a search for the band edges over many further k-points): 1.8 min on 16 vCPUs (Intel Xeon).", "Together these used 8.5 vCPU-hours."]}}